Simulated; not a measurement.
{"formula": "Cs2TlCa2Cl7", "space_group": "I4/mmm", "property": "electric field gradients and quadrupole couplings", "method": {"name": "r²SCAN+rVV10", "program": "dft", "known_error": "In our tests on 74 crystals, 83 quadrupole couplings of various elements lay typically 10% from the measured ones, and within 25% four times in five, though small ones can be far off."}, "notes": ["The gradients are for atoms at rest. Vzz is the tensor's principal value of largest size. A coupling is the size of eQVzz/h, for the isotope's tabulated quadrupole moment Q (Stone, IAEA, INDC(NDS)-0833, 2021). A site's number counts its element's sites in the structure's order.", "Spin–orbit coupling is left out, which can move the gradients at and beside Tl. In our tests it moved some heavy elements' by next to nothing, and Bi's in Bi₂Se₃ by over half.", "We haven't compared a gradient at Tl with measurement, so the known error doesn't cover it.", "The remaining notes are on the crystal's structure and ground state.", "Without spin–orbit coupling, the gap in r²SCAN+rVV10 of a halide of Tl or Pb is typically about 10% too narrow.", "With spin–orbit coupling a gap in r²SCAN+rVV10 is usually too narrow, so it needn't be nearer the real one than the gap without."], "structure": {"cell": {"a": 5.316, "c": 27.528}, "sites": [["Cs", "4e", 0, 0, 0.1814], ["Tl", "2a", 0, 0, 0], ["Ca", "4e", 0, 0, 0.403], ["Cl", "2b", 0, 0, 0.5], ["Cl", "4e", 0, 0, 0.3053], ["Cl", "8g", 0, 0.5, 0.0917]], "relaxed_in": "r²SCAN+rVV10", "starting_structure": "a calculated one from the Alexandria database"}, "values": {"sites": {"Cs": {"Vzz_1e21_V_per_m2": -2.9, "asymmetry": 0.0, "isotope": "133Cs", "quadrupole_coupling_size_MHz": 0.241, "highest_NQR_line_MHz": 0.052}, "Tl": {"Vzz_1e21_V_per_m2": 0.39, "asymmetry": 0.0}, "Ca": {"Vzz_1e21_V_per_m2": -0.42, "asymmetry": 0.0, "isotope": "43Ca", "quadrupole_coupling_size_MHz": 0.414, "highest_NQR_line_MHz": 0.089}, "Cl1": {"Vzz_1e21_V_per_m2": 2.15, "asymmetry": 0.0, "Vzz_axis": "along c (towards a neighbouring Ca)", "isotope": "35Cl", "quadrupole_coupling_size_MHz": 4.25, "highest_NQR_line_MHz": 2.12}, "Cl2": {"Vzz_1e21_V_per_m2": 1.01, "asymmetry": 0.0, "Vzz_axis": "along c (towards a neighbouring Ca)", "isotope": "35Cl", "quadrupole_coupling_size_MHz": 2.0, "highest_NQR_line_MHz": 1.0}, "Cl3": {"Vzz_1e21_V_per_m2": 2.11, "asymmetry": 0.37, "Vzz_axis": "at right angles to c (towards a neighbouring Ca)", "isotope": "35Cl", "quadrupole_coupling_size_MHz": 4.17, "highest_NQR_line_MHz": 2.13}}}, "ground_state": {"method": "r²SCAN+rVV10", "program": "dft", "energy_above_hull_meV_per_atom": 44, "magnetic_order": "none"}, "notes_on_the_results": {"notes": ["By Löwdin's projections, Cl1's p orbital along the axis of Vzz holds 1.81 electrons, and the two across it 1.87 each on average; Cl2's p orbital along the axis of Vzz holds 1.82 electrons, and the two across it 1.86 each on average; Cl3's p orbital along the axis of Vzz holds 1.81 electrons, and the two across it 1.85 each on average. These counts move charge from anions to cations, so they compare only between sites with like neighbours, and to about 0.03 electron. In our tests an imbalance of under 0.2 electron followed the gradient poorly."]}, "run_times": {"this_property": ["r²SCAN+rVV10 single point with electric field gradients (12 atoms, 100 k-points): 25 s on 4 vCPUs (Intel Xeon).", "r²SCAN+rVV10 single point (12 atoms, 100 k-points): 30 s on 4 vCPUs (Intel Xeon).", "Together these used 3.7 vCPU-minutes."]}}